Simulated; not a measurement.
{"formula": "CaCuP", "space_group": "P6_3/mmc", "property": "point defect", "of": {"defect": "P vacancy"}, "method": {"name": "HSE06 supercell at one k-point, with the atoms held where r²SCAN left them after a search in PBEsol, and corrected for its size", "program": "VASP 6.6.1, with our DFT code for the band gap and the permittivities, and pydefect 0.10.1 for the correction", "known_error": "Seven anion vacancies' levels were 0.5 eV from measured ones on average; those tests had no host whose gap r²SCAN closes."}, "notes": ["Charges from +3 to +1 were calculated, in a supercell of 48 atoms whose images lie 10.5 Å apart. There, at one mean-value k-point, away from Γ, VASP relaxed six defect structures with PBEsol, and then, with r²SCAN, the best at each charge that the defect held. A relaxation stops, often at its first step in the second functional, once it is predicted to gain under 4 meV more in the first or 8 meV in the second, and that gain is counted. One that runs out of steps may have up to 50 meV left. The size correction (after Kumagai and Oba) uses a static permittivity of 16.1 to 19.3 by axis, from our DFT code's perturbation theory with r²SCAN. That functional gives this crystal next to no gap, so the permittivity is a rough one, from a coarse k-mesh that avoids the points of high symmetry, and with the response to a field in HSE06.", "VASP then ran HSE06 on one of the defect's structures and on the perfect cell, with the atoms held. Those are the states that were stable in r²SCAN or might become so, and the hybrid hasn't tested any other charge. The valence-band top is the perfect cell's highest level, moved by r²SCAN's step from its k-point to the true top, and the gap of 0.4 eV is HSE06's by our DFT code.", "A shallow level's depth isn't the hybrid's own, since the model takes its mass and permittivity from the study in r²SCAN."], "caution": "Some of these results are doubtful; see the notes after them.", "values": {"host_band_gap_eV": 0.41, "stable_charges": [1, 0], "further_charges_may_be_stable": true, "transition_levels": [{"charges": "+1/0", "above_valence_band_eV": 0.38, "below_conduction_band_eV": 0.04, "kind": "shallow donor"}]}, "structure": {"cell": {"a": 4.01, "c": 7.895}, "sites": [["Ca", "2a", 0, 0, 0], ["Cu", "2c", "1/3", "2/3", 0.25], ["P", "2d", "1/3", "2/3", 0.75]], "relaxed_in": "r²SCAN", "starting_structure": "a calculated one from the Materials Project"}, "ground_state": {"method": "r²SCAN", "program": "our DFT code", "energy_above_hull_meV_per_atom": 0, "magnetic_order": "none"}, "notes_on_the_results": {"notes": ["As the Fermi level rises through the gap, the defect's charge goes from +1 to 0. (+1/0) is shallow: no supercell had that charge, and a hydrogen-like model with a calculated band mass of 0.75 free-electron masses binds it by roughly 0.035 eV. No negative state was found to be stable in the gap.", "Counting from the valence-band top, the study from r²SCAN's energies, in the same gap, has (+1/0) shallow, about 0.035 eV from the conduction-band bottom by a hydrogen-like model.", "At a charge of +1, its 3 nearest Cu (at first 2.32 Å away) move about 0.1 Å outwards.", "No run was made at a charge of 0, so a deeper state there isn't ruled out. No run was made at a negative charge, since the search stops where PBEsol shows no level of the defect's own for more electrons, so such a state isn't ruled out.", "With so narrow a gap in r²SCAN the bands are far from parabolic, so the band mass is rough, and so is a shallow level's depth.", "In r²SCAN the crystal's bands meet or nearly do, so its step to the valence-band top is rough.", "The remaining notes are on the crystal's structure and ground state.", "The ground state's bands, in r²SCAN, touch or overlap only slightly, and that functional can close a real gap."]}, "run_times": {"this_property": ["Our DFT code, r²SCAN single point (6 atoms, 108 k-points): 5 s on 4 vCPUs (AMD EPYC).", "Our DFT code, HSE06 single point with band energies (6 atoms, 196 k-points, bands at 2 k-points): 32 s on 16 vCPUs (AMD EPYC).", "Our DFT code, r²SCAN single point with band energies (6 atoms, 196 k-points, bands at 4 k-points): 7 s on 4 vCPUs (AMD EPYC).", "Our DFT code, r²SCAN DFPT permittivity and Born charges with their ground state (6 atoms, 108 k-points): 2.4 min on 4 vCPUs (AMD EPYC).", "Our DFT code, HSE06 DFPT permittivity and Born charges with their ground state (6 atoms, 108 k-points): 12 min on 16 vCPUs (AMD EPYC).", "Our DFT code, r²SCAN DFPT Γ-point phonons with their ground state (6 atoms, 108 k-points): 7.9 min on 4 vCPUs (AMD EPYC).", "pydefect, finite-size charge corrections, 9 runs: 2 to 3 s each on 4 vCPUs (AMD EPYC), summing to 21 s.", "Its runs, timed or not, include those on the perfect crystal, and the semilocal search for the defect's structures."]}}